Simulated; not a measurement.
{"series": "Displacing an atom X, bonded to 3 A, in crystals AX2 of the 2H structure, with the kick's direction fixed (random direction 3, along [0.7 0.3 −1 0.48], 31° from pointing at a bonded neighbour)", "what_changes": "the crystal", "about": "These values are gathered from the members' own records, and the series may have further members that aren't given here. A pair of members is compared in the methods that have both. The methods disagree on it if two put it in opposite orders, each by more than any stated margin, and it's otherwise too close to tell if one is within that margin. Signs are counted likewise. A percentage is null where the mean size is within the margin. Agreement between methods doesn't show that they're right.", "quantities": [{"quantity": "the threshold displacement energy for any lasting damage, in eV", "methods_and_checks": ["Molecular dynamics in r²SCAN, in VASP, from rest, in cells of about 140 to 200 atoms. The damage may be among any of the crystal's elements, and not only the struck one. In crystals of this sort these thresholds haven't been checked against measurements. In oxides, the same method's least thresholds for O came out 60% and 72% under two measured ones."], "members": [{"member": "S in MoS2", "note": "This is the bulk crystal, in which the next layer stops an atom that would leave a monolayer.", "r²SCAN": 49.1}, {"member": "S in WS2", "note": "This is the bulk crystal, in which the next layer stops an atom that would leave a monolayer.", "r²SCAN": 53.8}, {"member": "Se in WSe2", "note": "This is the bulk crystal, in which the next layer stops an atom that would leave a monolayer.", "r²SCAN": 64.5}]}, {"quantity": "the threshold displacement energy for a vacancy and an interstitial, in eV", "methods_and_checks": ["Molecular dynamics in r²SCAN, in VASP, from rest, in cells of about 140 to 200 atoms. The damage may be among any of the crystal's elements, and not only the struck one. In crystals of this sort these thresholds haven't been checked against measurements. In oxides, the same method's least thresholds for O came out 60% and 72% under two measured ones."], "members": [{"member": "S in MoS2", "note": "This is the bulk crystal, in which the next layer stops an atom that would leave a monolayer.", "r²SCAN": 49.1}, {"member": "S in WS2", "note": "This is the bulk crystal, in which the next layer stops an atom that would leave a monolayer.", "r²SCAN": 53.8}, {"member": "Se in WSe2", "note": "This is the bulk crystal, in which the next layer stops an atom that would leave a monolayer.", "r²SCAN": 64.5}]}, {"quantity": "the energy stored in the relaxed damage that the weakest damaging kick leaves, in eV", "methods_and_checks": ["Single points in VASP, without spin, on the damage that r²SCAN's molecular dynamics left, relaxed in r²SCAN. The members' damage may be of different kinds. These energies haven't been checked against measurements."], "members": [{"member": "S in MoS2", "note": "This is the bulk crystal, in which the next layer stops an atom that would leave a monolayer.", "r²SCAN": 6.17, "PBEsol": 5.7, "RPBE": 6.0, "HSE06": 6.2}, {"member": "S in WS2", "note": "This is the bulk crystal, in which the next layer stops an atom that would leave a monolayer.", "r²SCAN": 6.5, "PBEsol": 6.06, "RPBE": 6.36, "HSE06": 6.57}, {"member": "Se in WSe2", "note": "This is the bulk crystal, in which the next layer stops an atom that would leave a monolayer.", "r²SCAN": 6.84, "PBEsol": 6.25, "RPBE": 6.66, "HSE06": 6.89}], "agreement": {"margin": 0.2, "all methods": {"on_each_member's_sign": {"agree": 3, "disagree": 0}, "on_each_pair's_order": {"agree": 2, "disagree": 0, "too_close_to_tell": 1}}, "PBEsol against r²SCAN": {"on_each_member's_sign": {"agree": 3, "disagree": 0}, "on_each_pair's_order": {"agree": 2, "disagree": 0, "too_close_to_tell": 1}, "mean_difference": -0.5, "mean_absolute_difference_as_percent_of_the_mean_size": 7.7, "mean_absolute_difference_in_changes_between_members_as_percent_of_their_mean_size": 22.4}, "RPBE against r²SCAN": {"on_each_member's_sign": {"agree": 3, "disagree": 0}, "on_each_pair's_order": {"agree": 3, "disagree": 0}, "mean_difference": -0.163, "mean_absolute_difference_as_percent_of_the_mean_size": 2.5, "mean_absolute_difference_in_changes_between_members_as_percent_of_their_mean_size": 6.0}, "HSE06 against r²SCAN": {"on_each_member's_sign": {"agree": 3, "disagree": 0}, "on_each_pair's_order": {"agree": 3, "disagree": 0}, "mean_difference": 0.05, "mean_absolute_difference_as_percent_of_the_mean_size": 0.8, "mean_absolute_difference_in_changes_between_members_as_percent_of_their_mean_size": 6.0}}}]}